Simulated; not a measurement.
{"formula": "CoGe4", "space_group": "I4/mmm", "property": "plasma frequency and Fermi velocity", "method": {"name": "r²SCAN", "program": "The DFT code and BoltzTraP2 26.3.1", "known_error": "In our tests on 28 metals, its plasma frequencies missed the measured ones by 13% in the median and were mostly too high, most of all in the magnets Fe and FeSn, at 1.7 and 2.6 times the measured."}, "notes": ["BoltzTraP2 interpolated the bands from 2800 irreducible k-points. The sums over the Fermi surface are at 300 K, without spin–orbit coupling. The plasma frequency is Drude's, unscreened. All electrons are taken to have one mean free path λ, which isn't calculated. Correlations that make electrons heavier are left out.", "The remaining notes are on the crystal's structure and ground state.", "r²SCAN puts the magnetic metals Cr, Fe and Co too low in energy beside many of their compounds, so one that has been made can seem unstable, most of all where that element is among its competing phases."], "caution": "The crystal's structure or ground state is in some doubt; see the notes after the results.", "values": {"plasma_frequency_eV": 5.17, "rms_fermi_velocity_1e5_m_per_s": 6.9, "resistivity_times_mean_free_path_1e-16_ohm_m2": 13.5, "lowest_plasma_frequency_eV": 4.32, "highest_plasma_frequency_eV": 5.55, "resistivity_times_mean_free_path_along_best_axis_1e-16_ohm_m2": 12.7, "resistivity_times_mean_free_path_along_worst_axis_1e-16_ohm_m2": 15.5}, "structure": {"cell": {"a": 3.931, "c": 10.703}, "sites": [["Co", "2a", 0, 0, 0], ["Ge", "8g", 0, 0.5, 0.1319]], "relaxed_in": "r²SCAN", "starting_structure": "a guess, made by putting other elements into a structure that a learned potential had relaxed, and scaling its cell"}, "ground_state": {"method": "r²SCAN", "program": "dft", "energy_above_hull_meV_per_atom": 147, "magnetic_order": "none"}, "notes_on_the_results": {"notes": ["The plasma frequency is 5.55 eV in the ab plane and 4.32 along c, with a root mean square of 5.17. On their own k-mesh, these sums have 0.36 states per eV and atom at the Fermi level.", "The resistivity times λ is 12.7 × 10⁻¹⁶ Ω m² in the ab plane and 15.5 along c, with a harmonic mean of 13.5.", "The remaining notes are on the crystal's structure and ground state.", "The crystal's relaxation moved far from the starting structure.", "The crystal's relaxation began in space group Ccce with 10 atoms in the primitive cell, and ended within 0.03 Å of the higher symmetry of space group I4/mmm.", "Another structure of this formula, one built by analogy in space group P3_121, lies 6 meV per atom below the crystal."]}, "run_times": {"this_property": ["r²SCAN single point with band energies, 5 runs (5 atoms, 512 k-points): from 16 s (bands at 152 k-points) to 24 s (bands at 387 k-points) on 4 vCPUs (AMD EPYC), summing to 1.7 min.", "r²SCAN single point with band energies, 2 runs (5 atoms, 512 k-points): 11 s (bands at 1,024 k-points) and 20 s (bands at 2,800 k-points) on 16 vCPUs (AMD EPYC).", "BoltzTraP2, band interpolation and Boltzmann transport, 4 runs (5 atoms): from 11 s (4 bands, 152 irreducible k-points) to 57 s (3 bands, 2,800 irreducible k-points) on 4 vCPUs (Intel Xeon), summing to 94 s.", "Together these used 21 vCPU-minutes."]}}